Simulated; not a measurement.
{"formula": "Fe2PdO", "space_group": "Cm", "property": "plasma frequency and Fermi velocity", "method": {"name": "r²SCAN", "program": "The DFT code and BoltzTraP2 26.3.1", "known_error": "In our tests on 28 metals, its plasma frequencies missed the measured ones by 13% in the median and were mostly too high, most of all in the magnets Fe and FeSn, at 1.7 and 2.6 times the measured."}, "notes": ["BoltzTraP2 interpolated the bands from 1460 irreducible k-points. The sums over the Fermi surface are at 300 K, without spin–orbit coupling. The plasma frequency is Drude's, unscreened. All electrons are taken to have one mean free path λ, which isn't calculated. Correlations that make electrons heavier are left out.", "These are the figures of the magnetic order that is given, and can change much with that order.", "The remaining notes are on the crystal's structure and ground state.", "r²SCAN can give a metal moments that are too large, or that the real one lacks, and can choose the wrong order."], "structure": {"cell": {"a": 9.09, "b": 5.246, "c": 5.16, "beta": 122.25}, "sites": [["Fe", "2a", 0, 0, 0], ["Fe", "2a", 0.2282, 0, 0.701], ["Fe", "4b", 0.361, 0.2357, 0.4336], ["Pd", "2a", 0.5563, 0, 0.9861], ["Pd", "2a", 0.6737, 0, 0.5992], ["O", "2a", 0.236, 0, 0.0906], ["O", "2a", 0.9848, 0, 0.3524]], "relaxed_in": "r²SCAN", "starting_structure": "a calculated one from the Alexandria database"}, "values": {"plasma_frequency_eV": 1.76, "rms_fermi_velocity_1e5_m_per_s": 1.96, "resistivity_times_mean_free_path_1e-16_ohm_m2": 34.6, "lowest_plasma_frequency_eV": 0.63, "highest_plasma_frequency_eV": 2.83, "resistivity_times_mean_free_path_along_best_axis_1e-16_ohm_m2": 14.1, "resistivity_times_mean_free_path_along_worst_axis_1e-16_ohm_m2": 199}, "ground_state": {"method": "r²SCAN", "program": "dft", "energy_above_hull_meV_per_atom": 306, "magnetic_order": "antiferromagnetic"}, "notes_on_the_results": {"notes": ["The plasma frequency is 2.83 eV along b, 0.97 at 10° from the normal to the bc plane and 0.63 at 10° from c, with a root mean square of 1.76. On their own k-mesh, these sums have 0.40 states per eV and atom at the Fermi level.", "The resistivity times λ is 14.1 × 10⁻¹⁶ Ω m² along b, 92.3 at 2° from the normal to the bc plane and 199 at 2° from c, with a harmonic mean of 34.6.", "The remaining notes are on the crystal's structure and ground state.", "The crystal's relaxation began in space group I-42d with 8 atoms in the primitive cell, and didn't keep that symmetry."]}, "run_times": {"this_property": ["r²SCAN single point with band energies, 9 runs (16 atoms, 500 k-points, spin-polarised): from 2.3 min (bands at 320 k-points) to 17 min (bands at 273 k-points) on 16 vCPUs (Intel Xeon), summing to 66 min.", "BoltzTraP2, band interpolation and Boltzmann transport, 3 runs (16 atoms, 12 bands): from 3 s (203 irreducible k-points) to 11 s (1,460 irreducible k-points) on 4 vCPUs, summing to 18 s.", "Together these used 18 vCPU-hours."]}}